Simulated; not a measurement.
{"formula": "C2H12CuN8O8", "space_group": "C2/c", "property": "band gap", "method": {"name": "HSE06, without phonons or spin–orbit coupling", "program": "dft", "known_error": "In our tests on nine magnetic oxides of copper, HSE06's gap was always wider than the measured one, by 1.4 eV on average."}, "notes": ["The least direct gap is taken within one spin.", "Excitations within a partly filled d shell can absorb light far below this gap.", "Coordinates of k are in the reciprocal axes of the conventional cell.", "The remaining notes are on the crystal's structure and ground state.", "r²SCAN+rVV10 can choose the wrong magnetic order, or give one to a crystal that really has none."], "caution": "The crystal's structure or ground state is in some doubt; see the notes after the results.", "structure": {"cell": {"a": 12.684, "b": 9.986, "c": 8.985, "beta": 108.51}, "sites": [["Cu", "4e", 0, 0.174, 0.25], ["C", "8f", 0.0556, 0.3117, 0.746], ["O", "8f", 0.0008, 0.1692, 0.542], ["O", "8f", 0.1065, 0.4534, 0.9504], ["O", "8f", 0.1667, 0.2538, 0.5962], ["O", "8f", 0.2388, 0.3678, 0.8748], ["N", "8f", 0.0778, 0.2429, 0.6256], ["N", "8f", 0.1097, 0.3159, 0.245], ["N", "8f", 0.1209, 0.0345, 0.3061], ["N", "8f", 0.1386, 0.3798, 0.8596], ["H", "8f", 0.0755, 0.3871, 0.1629], ["H", "8f", 0.1004, 0.0454, 0.8619], ["H", "8f", 0.14, 0.3608, 0.3517], ["H", "8f", 0.1372, 0.0018, 0.2085], ["H", "8f", 0.1752, 0.2754, 0.2184], ["H", "8f", 0.1937, 0.0723, 0.3784]], "relaxed_in": "r²SCAN+rVV10", "starting_structure": "a measured one from the Crystallography Open Database"}, "values": {"band_gap_eV": 3.04, "gap_type": "between opposite spins", "valence_top_at": "zone-boundary point k = (1, 0, −0.5)", "conduction_bottom_at": "zone-boundary point k = (1, 0, 0)", "least_direct_gap_eV": 3.08, "least_direct_gap_at": "zone-boundary point k = (1, 0, 0)", "sizes_of_the_largest_moments_within_atomic_spheres_μB": {"Cu": 0.71}}, "ground_state": {"method": "r²SCAN+rVV10", "program": "dft", "energy_above_hull_meV_per_atom": 464, "band_gap_eV": 1.49, "magnetic_order": "ferromagnetic", "kind_of_order_is_decided_in_this_method": false}, "notes_on_the_results": {"notes": ["The valence top is in the majority spin, and the conduction bottom in the other.", "The remaining notes are on the crystal's structure and ground state.", "Its volume ends 7% smaller than in the measured structure from which it began. The calculation leaves out thermal and zero-point expansion.", "The magnetic order is undecided, since the lowest states are too close to rank with confidence.", "The gap depends on the order: in r²SCAN+rVV10 and on the same k-points, another state, with opposed spins and no net moment, has a gap that is 0.06 eV wider."]}, "run_times": {"this_property": ["HSE06 single point with band energies (62 atoms, 18 k-points, bands at 5 k-points, spin-polarised): 93 s on 16 vCPUs (AMD EPYC)."]}}